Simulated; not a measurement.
{"material": "amorphous Ge₂₇As₁₉Se₅₄", "family": "selector and phase-change alloys", "design": {"base": "Se", "second": "Ge", "second_percent": 27, "third": "As", "third_percent": 19, "fourth": null, "fourth_percent": 0}, "nominal_atomic_percent": {"As": 19.0, "Ge": 27.0, "Se": 54.0}, "method": "One cell of this glass, which learned potentials quenched from the melt and DFT then relaxed. One cell's values scatter about the glass's. The melts were cooled under a load, which was chosen to bring six trial glasses near their measured densities. So fast a quench leaves more disorder than a real glass has, and the composition may really crystallise or unmix. VASP then calculated the cells in r²SCAN+rVV10 at one k-point, without spin. A cell counts as relaxed if no force is over 0.15 eV/Å. A learned potential proposes how the ions follow a strain or a field, and directions in which it slides are pinned. That can leave one cell's modulus a fifth too high. The moduli are Voigt's averages, an upper bound. Neighbours are counted within 0.4 Å of the sum of their covalent radii but not across four-membered rings, and their means are over the atoms. The mean bond length averages each kind of bond's median. The formation energy is from the elements' crystals and molecules, whose runs had their own cutoff and k-meshes, with no correction. The electrons' responses are plain r²SCAN's. The spectrum is of independent electrons on a finer mesh, with the empty bands raised by HSE06's shift. Tauc's line is fitted where α is 100,000 to 400,000 per cm. The index is at 1550 nm, from that spectrum alone. The index leaves out the defects' absorption, below the Tauc gap or under 0.25 eV in r²SCAN. A nearly gapless cell's index can be a fifth from the others'.", "check_against_measurements": {"summary": "Against measurements on chalcogenide films and glasses, this method's mean error, and its root-mean-square error in a change, were: density 3% low and 4% (32 cases, and 1 with no value); Young's modulus 14% low and 20% (32 cases); index 7% high and 11% (18 cases); dielectric constant κ 4% high and 24% (8 cases, and 2 with no value); Tauc gap 22% low and 29% (27 cases). Over amorphous materials of all sorts, they were 1% high and 2% for 50 bond lengths, and 1% high and 13% for 53 coordination numbers. Between like materials the Tauc gap did no better than predicting no change. There were too few cases to judge dielectric constant κ. No formation energy or thermal conductivity was compared.", "properties": {"density": {"bar": "met", "least_change_taken_as_resolved": "10%"}, "Young's modulus": {"bar": "missed, with an error in a change of 20%, against a bar of 13% and 44% for predicting no change", "least_change_taken_as_resolved": "22%"}, "refractive index": {"bar": "missed, with an error in a change of 11%, against a bar of 3.5% and 22% for predicting no change", "least_change_taken_as_resolved": "13%"}, "mean bond length": {"bar": "missed, with an error in a change of 2.7% among films, against a bar of 2% and 22% for predicting no change", "least_change_taken_as_resolved": "4%"}, "mean coordination number": {"bar": "missed, with an error in a change of 13% (15% among films), against a bar of 10% and 69% for predicting no change", "least_change_taken_as_resolved": "17%"}}, "failed": {"Tauc gap, between like materials": "an error in a change of 29%, against a bar of 9% and 24% for predicting no change"}}, "atoms_in_the_cell": {"As": 20, "Ge": 28, "Se": 56}, "density_g_per_cm3": 4.441, "youngs_modulus_gpa": 19.234, "mean_coordination": 2.712, "mean_bond_length_angstrom": 2.413, "formation_energy_ev_per_atom": -0.122, "static_dielectric_constant": 11.572, "refractive_index": 2.834, "tauc_gap_ev": 1.363, "bulk_modulus_gpa": 15.005, "shear_modulus_gpa": 7.476, "electronic_dielectric_constant": 7.69, "hse06_gap_between_levels_at_gamma_ev": 0.997, "failures": [], "structure_from_the_learned_potential": {"cubic_cell_side_angstrom": 14.284, "positions_angstrom": {"As": [[10.439, 7.123, 5.663], [2.464, 9.457, 10.308], [4.237, 12.576, 0.899], [10.256, 7.28, 13.1], [9.467, 6.619, 9.796], [3.382, 0.574, 0.952], [2.1, 7.565, 8.682], [13.694, 10.154, 10.347], [8.852, 8.411, 11.407], [11.291, 10.121, 10.528], [10.748, 10.202, 8.126], [3.873, 12.553, 12.669], [3.802, 12.491, 9.262], [10.566, 0.896, 12.7], [11.307, 12.768, 12.895], [13.733, 7.481, 13.252], [4.467, 7.011, 8.18], [2.368, 9.041, 1.638], [2.485, 12.316, 7.066], [11.934, 9.101, 13.471]], "Ge": [[14.128, 3.183, 11.43], [7.323, 2.999, 0.077], [6.943, 12.31, 4.012], [13.845, 7.499, 6.266], [14.073, 6.827, 2.776], [1.351, 8.962, 13.671], [9.38, 11.689, 1.558], [9.995, 13.951, 4.326], [11.136, 8.62, 1.413], [4.093, 13.588, 3.737], [3.946, 5.658, 6.182], [6.0, 4.753, 2.896], [2.122, 11.43, 1.211], [3.26, 5.829, 2.547], [11.782, 1.366, 10.534], [10.826, 7.701, 8.045], [1.1, 0.188, 1.954], [7.706, 2.635, 8.959], [7.58, 8.727, 7.226], [5.657, 8.01, 4.218], [0.542, 1.054, 8.358], [4.635, 0.875, 7.686], [12.754, 1.804, 3.931], [6.144, 0.875, 11.745], [3.248, 4.002, 9.052], [6.978, 5.031, 12.117], [12.392, 1.658, 0.062], [10.738, 2.152, 6.856]], "Se": [[8.956, 7.958, 0.744], [5.304, 6.685, 1.615], [9.544, 3.842, 7.998], [6.379, 0.254, 3.621], [9.265, 11.627, 13.488], [3.148, 7.264, 4.502], [0.705, 11.263, 13.502], [13.778, 7.854, 10.844], [0.209, 5.716, 4.813], [8.351, 10.494, 8.557], [3.945, 3.597, 2.969], [12.059, 3.718, 10.376], [9.643, 13.998, 1.978], [7.182, 0.712, 14.017], [0.791, 1.963, 3.515], [1.53, 4.638, 10.779], [1.308, 8.996, 6.904], [5.83, 13.239, 8.264], [12.871, 6.44, 8.13], [1.299, 5.709, 1.27], [11.488, 2.681, 2.091], [10.788, 12.453, 10.583], [8.639, 8.624, 5.089], [0.414, 12.887, 8.122], [12.175, 8.795, 5.231], [5.356, 4.051, 13.551], [11.177, 10.621, 2.693], [6.125, 12.689, 11.931], [0.264, 9.137, 2.805], [11.527, 0.413, 8.301], [6.269, 5.61, 5.158], [7.57, 6.665, 8.353], [2.523, 3.875, 6.576], [3.094, 1.496, 9.431], [8.304, 0.805, 10.212], [3.172, 8.271, 12.269], [13.483, 13.94, 0.645], [6.162, 2.531, 7.051], [7.94, 3.629, 2.333], [1.08, 12.383, 3.134], [12.469, 3.337, 5.748], [2.994, 0.225, 6.039], [7.259, 10.854, 2.15], [3.034, 0.552, 12.833], [8.961, 4.089, 12.979], [6.292, 4.234, 9.99], [11.831, 6.449, 2.173], [4.881, 11.438, 4.749], [9.069, 1.609, 5.279], [5.219, 8.881, 6.728], [4.634, 10.286, 9.714], [8.902, 12.15, 5.387], [14.187, 0.795, 10.88], [13.981, 3.34, 13.783], [6.745, 7.392, 12.129], [12.328, 13.875, 4.742]]}}, "structure_relaxed_by_dft": {"cubic_cell_side_angstrom": 14.381, "positions_angstrom": {"As": [[10.49, 7.162, 5.732], [2.353, 9.513, 10.358], [4.24, 12.729, 0.958], [10.355, 7.431, 13.109], [9.531, 6.761, 9.865], [3.285, 0.605, 0.939], [2.104, 7.566, 8.745], [13.694, 10.273, 10.468], [8.917, 8.602, 11.432], [11.286, 10.196, 10.549], [10.862, 10.31, 8.138], [3.885, 12.594, 12.79], [3.735, 12.567, 9.234], [10.695, 0.952, 12.748], [11.401, 12.9, 12.915], [13.823, 7.545, 13.362], [4.503, 7.128, 8.246], [2.374, 9.088, 1.631], [2.491, 12.438, 6.99], [12.058, 9.228, 13.566]], "Ge": [[14.306, 3.148, 11.518], [7.395, 2.997, 0.117], [7.022, 12.388, 4.023], [13.911, 7.454, 6.3], [14.137, 6.87, 2.793], [1.352, 9.033, 13.757], [9.497, 11.78, 1.591], [10.048, 14.048, 4.374], [11.218, 8.705, 1.393], [4.151, 13.628, 3.697], [3.983, 5.761, 6.264], [5.99, 4.733, 2.965], [2.126, 11.514, 1.243], [3.242, 5.847, 2.595], [11.909, 1.381, 10.56], [10.889, 7.82, 8.09], [1.037, 0.152, 2.01], [7.784, 2.625, 9.089], [7.67, 8.777, 7.182], [5.687, 8.033, 4.238], [0.568, 1.052, 8.348], [4.685, 0.893, 7.749], [12.796, 1.825, 3.944], [6.192, 0.94, 11.878], [3.362, 3.998, 9.17], [7.08, 5.096, 12.261], [12.519, 1.626, 0.061], [10.804, 2.156, 6.891]], "Se": [[9.024, 8.094, 0.663], [5.304, 6.626, 1.629], [9.658, 3.803, 8.158], [6.402, 0.233, 3.612], [9.375, 11.772, 13.615], [3.169, 7.311, 4.54], [0.732, 11.343, 13.635], [13.838, 7.94, 10.947], [0.245, 5.714, 4.808], [8.41, 10.553, 8.505], [3.912, 3.61, 3.056], [12.26, 3.739, 10.451], [9.661, 14.096, 2.039], [7.261, 0.71, 14.138], [0.752, 1.926, 3.596], [1.666, 4.574, 10.945], [1.288, 8.946, 6.96], [5.838, 13.358, 8.414], [12.867, 6.412, 8.131], [1.298, 5.785, 1.268], [11.6, 2.706, 2.059], [10.758, 12.556, 10.642], [8.716, 8.688, 5.034], [0.443, 12.98, 8.101], [12.272, 8.782, 5.237], [5.434, 4.013, 13.619], [11.275, 10.676, 2.735], [6.107, 12.829, 12.013], [0.243, 9.19, 2.775], [11.69, 0.423, 8.31], [6.307, 5.655, 5.216], [7.701, 6.707, 8.307], [2.57, 3.975, 6.698], [3.129, 1.518, 9.482], [8.345, 0.77, 10.334], [3.165, 8.372, 12.31], [13.494, 13.968, 0.743], [6.238, 2.544, 7.167], [7.94, 3.617, 2.42], [1.053, 12.424, 3.171], [12.48, 3.392, 5.731], [3.064, 0.257, 6.041], [7.367, 10.921, 2.17], [2.932, 0.449, 12.932], [9.047, 4.145, 13.172], [6.452, 4.324, 10.085], [11.869, 6.541, 2.211], [4.949, 11.511, 4.768], [9.115, 1.617, 5.326], [5.263, 8.94, 6.735], [4.526, 10.349, 9.708], [8.955, 12.254, 5.453], [14.301, 0.777, 10.884], [14.217, 3.217, 13.886], [6.802, 7.43, 12.232], [12.38, 14.002, 4.814]]}}, "run_times": ["melt and quench on a learned NEP in LAMMPS, and an anneal on PET-MAD-S 1.6, 6 runs (96 to 104 atoms): 744 to 1,178 s each on 4 vCPUs (AMD EPYC, Intel Xeon).", "r²SCAN+rVV10 relaxation in VASP, 6 runs (96 to 104 atoms): 502 to 2,324 s each on 16 vCPUs (AMD EPYC, Intel Xeon).", "r²SCAN response to a field in VASP, 4 runs (96 to 104 atoms): 1,009 to 3,881 s each on 16 vCPUs (AMD EPYC, Intel Xeon).", "r²SCAN+rVV10 force constants in VASP, 4 runs (96 to 104 atoms): 433 to 728 s each on 16 vCPUs (AMD EPYC, Intel Xeon).", "r²SCAN+rVV10 elastic constants in VASP, 6 runs (96 to 104 atoms): 774 to 1,220 s each on 16 vCPUs (AMD EPYC).", "HSE06 levels in VASP, 4 runs (96 to 104 atoms): 167 to 208 s each on 16 vCPUs (AMD EPYC, Intel Xeon).", "r²SCAN optical spectrum in VASP, 4 runs (96 to 104 atoms): 348 to 628 s each on 16 vCPUs (AMD EPYC, Intel Xeon)."]}